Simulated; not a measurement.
{"formula": "WMoRuPt", "space_group": "Pmmm", "property": "relaxed structure and formation energy", "method": {"name": "r²SCAN", "program": "dft", "known_error": "On alloys and other crystals with few anions or none in our tests, it missed measured formation enthalpies by 0.05 eV per atom and volumes by 1.5% on average. Its competing phases and elements may have used any of our builds. Put on one zero, their energies agreed within 0.13 meV per atom in nine of ten, but about one magnetic run in fifty ended in another state."}, "notes": ["A learned potential took the relaxation's first steps, and DFT finished it. No distortion of lower symmetry was looked for, except any that an order of spins or orbitals brings, so the crystal may be unstable against one.", "The values with spin–orbit coupling rest on a further run, with no atom moved. All the others leave it out.", "The hull is built from a list of measured and predicted phases of these elements, in the same method. Most of those were relaxed by a learned potential and then loosely by DFT, which in a few left the potential's cell as it was.", "In our tests the cohesive energies of 22 transition metals missed by 0.4 eV per atom on average, and a compound carries its elements' errors in proportion.", "The states at the Fermi level are averaged over about 0.1 eV.", "The formation energy is relative to bcc W, bcc Mo, hcp Ru and fcc Pt.", "Our list of phases has no other structure of this formula, so none was compared."], "values": {"formation_energy_eV_per_atom": -0.177, "energy_above_hull_meV_per_atom": 35, "cohesive_energy_eV_per_atom": 6.57, "band_gap_eV": 0.0, "states_at_fermi_level_per_eV_per_atom": 0.55, "unenhanced_sommerfeld_coefficient_mJ_per_K2_per_mol_of_atoms": 1.3, "density_g_per_cm3": 16.08, "volume_Å3_per_atom": 14.87, "magnetic_order": "none", "formation_energy_with_spin_orbit_eV_per_atom": -0.171, "band_gap_with_spin_orbit_eV": 0.0, "states_at_fermi_level_with_spin_orbit_per_eV_per_atom": 0.56, "dimensions_of_bonding": 3, "is_polar": false, "nearest_neighbours_Å": {"Ru–Pt": 2.75, "W–Mo": 2.75}, "neighbours": {"W": "4 Mo at 2.75 Å, 4 Ru at 2.76 Å and 4 Pt at 2.76 Å [cuboctahedron]", "Mo": "4 W at 2.75 Å, 4 Pt at 2.76 Å and 4 Ru at 2.76 Å [cuboctahedron]", "Ru": "4 Pt at 2.75 Å, 4 W at 2.76 Å and 4 Mo at 2.76 Å [cuboctahedron]", "Pt": "4 Ru at 2.75 Å, 4 Mo at 2.76 Å and 4 W at 2.76 Å [cuboctahedron]"}, "shortest_distances_of_other_pairs_Å": {"W–W": 3.89, "Mo–Mo": 3.89, "Ru–Ru": 3.89, "Pt–Pt": 3.89}, "lowest_mixture_of_other_formulas": [{"formula": "WRu2Pt", "space_group": "Cmcm", "share_of_atoms": 0.5, "formation_energy_eV_per_atom": -0.245, "structure_is_from": "our own calculations"}, {"formula": "MoPt", "space_group": "Pmma", "share_of_atoms": 0.25, "formation_energy_eV_per_atom": -0.348, "structure_is_from": "the Materials Project"}, {"formula": "WMo", "space_group": "Pm-3m", "share_of_atoms": 0.25, "formation_energy_eV_per_atom": -0.008, "structure_is_from": "OQMD"}], "energy_above_that_mixture_meV_per_atom": 35}, "structure": {"cell": {"a": 3.89, "b": 3.897, "c": 3.923}, "sites": [["W", "1a", 0, 0, 0], ["Mo", "1f", 0.5, 0.5, 0], ["Ru", "1d", 0.5, 0, 0.5], ["Pt", "1g", 0, 0.5, 0.5]], "relaxed_in": "r²SCAN", "before_relaxation": {"source": "a calculated one from the Alexandria database", "space_group": "Pmmm", "cell": {"a": 3.921, "b": 3.929, "c": 3.941}, "sites": [["W", "1a", 0, 0, 0], ["Mo", "1f", 0.5, 0.5, 0], ["Ru", "1d", 0.5, 0, 0.5], ["Pt", "1g", 0, 0.5, 0.5]]}}, "notes_on_the_results": {"notes": ["No lower state came from starting with parallel or opposed spins."]}, "run_times": {"relaxation_and_ground_state": ["The learned potential PET-MAD, first guess at the structure, which DFT may not use (4 atoms): 13 s on 4 vCPUs (Intel Xeon).", "r²SCAN single point, 13 runs: from 7 s (4 atoms, 150 k-points, spin-polarised) to 25 s (8 atoms, 294 k-points, spin-polarised, light settings) on 4 vCPUs (Intel Xeon), summing to 2.4 min.", "r²SCAN relaxation (4 atoms, 640 k-points, 5 steps): 15 s on 4 vCPUs (Intel Xeon).", "r²SCAN relaxation (4 atoms, 3,456 k-points, 4 steps): 10 s on 16 vCPUs (AMD EPYC).", "r²SCAN single point with band energies (4 atoms, 686 k-points, bands at 569 k-points): 26 s on 4 vCPUs (Intel Xeon).", "r²SCAN single point with density of states (4 atoms, 2,304 k-points): 28 s on 4 vCPUs (Intel Xeon).", "r²SCAN+SOC single point with density of states (4 atoms, 2,304 k-points): 15 s on 16 vCPUs (AMD EPYC).", "Together these used 22 vCPU-minutes."]}}